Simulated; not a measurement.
{"formula": "Mg6HfS8", "space_group": "Fm-3m", "property": "Seebeck coefficient against doping and temperature", "of": {"carriers": "electrons"}, "method": {"name": "Boltzmann equation at a constant relaxation time, on HSE06's bands with spin–orbit coupling, as our own script fitted them to its levels and r²SCAN's", "program": "The DFT code and BoltzTraP2 26.3.1", "known_error": "In our only tests with gaps over 1 eV in r²SCAN, on three oxides and TiCoSb, whose gaps reach 2.2 eV, it fell short of all 14 measured coefficients, typically by a third."}, "notes": ["BoltzTraP2 interpolated the bands from 77 k-points that symmetry leaves distinct, and misses further points near the edges by about 1 meV.", "Each mass is that of one parabolic band with as many electrons and the same conductivity or Seebeck coefficient.", "While one sign of carrier conducts, the coefficient depends on how the relaxation time changes with energy, and not on its length. The second set of values has scattering in proportion to the density of states, which in doped crystals missed measurements by more, nearly always falling short, and sometimes had the wrong sign.", "The highest power factor is sought among the dopings of 10¹⁷ to 10²¹ per cm³ that give the coefficient the carriers' own sign, and leave the Fermi level within 0.5 eV of the gap.", "Doping only moves the Fermi level in the static crystal's bands, which is crude at 10²¹ per cm³. Phonon drag and polarons are left out, and whether the crystal can be so doped or so heated isn't calculated.", "The remaining notes are on the crystal's structure and ground state.", "The gap in r²SCAN is typically 20 to 30% too narrow, by our tests."], "structure": {"cell": {"a": 10.428}, "sites": [["Mg", "24d", 0, 0.25, 0.25], ["Hf", "4a", 0, 0, 0], ["S", "8c", 0.25, 0.25, 0.25], ["S", "24e", 0.2441, 0, 0]], "relaxed_in": "r²SCAN", "starting_structure": "a calculated one, made by putting other elements into a structure from the Materials Project or the Crystallography Open Database and relaxing it with the learned potential PET-OMat"}, "values": {"net_doping_per_cm3": [1e+18, 1e+19, 1e+20, 1e+21], "seebeck_coefficient_microvolt_per_K": {"300 K": [-652, -454, -258, -79], "600 K": [-720, -522, -324, -133], "900 K": [-759, -561, -363, -168]}, "seebeck_coefficient_with_scattering_by_density_of_states_microvolt_per_K": {"300 K": [-597, -401, -217, -62], "600 K": [-686, -488, -292, -105], "900 K": [-728, -529, -332, -139]}, "conductivity_over_relaxation_time_1e18_per_ohm_m_s": {"300 K": [0.031, 0.31, 3.0, 27], "600 K": [0.027, 0.27, 2.7, 25], "900 K": [0.024, 0.24, 2.4, 22]}, "fermi_level_above_the_conduction_band_bottom_eV": {"300 K": [-0.13, -0.07, 0.0, 0.1], "600 K": [-0.31, -0.19, -0.07, 0.08], "900 K": [-0.52, -0.34, -0.16, 0.05]}, "conductivity_mass_in_electron_masses": {"300 K": [0.92, 0.92, 0.93, 1.0], "600 K": [1.0, 1.0, 1.0, 1.1], "900 K": [1.2, 1.2, 1.2, 1.3]}, "seebeck_mass_in_electron_masses": {"300 K": [3.4, 3.4, 3.4, 2.8], "600 K": [2.9, 2.9, 2.9, 2.6], "900 K": [2.6, 2.6, 2.6, 2.4]}, "highest_power_factor_over_relaxation_time_1e10_W_per_m_K2_s": {"300 K": 25, "600 K": 46, "900 K": 61}, "doping_at_that_power_factor_per_cm3": {"300 K": 3e+20, "600 K": 6e+20, "900 K": 9e+20}, "seebeck_coefficient_at_that_power_factor_microvolt_per_K": {"300 K": -164, "600 K": -172, "900 K": -178}, "gap_of_these_bands_eV": 3.3}, "ground_state": {"method": "r²SCAN", "program": "dft", "energy_above_hull_meV_per_atom": 10, "magnetic_order": "none"}, "notes_on_the_results": {"notes": ["The bands are r²SCAN's, corrected by a fit to HSE06's own levels at 33 k-points. Near the edges the fit misses a point that is left out of it by about 4 meV, on average.", "The bands have a gap of 3.30 eV, against a gap of 2.71 eV in r²SCAN with spin–orbit coupling.", "Within 0.3 eV of their bottom, the conduction bands have minima at Γ (one valley, shared by 2 bands), at Γ (one valley, 0.16 eV higher) and at Γ (one valley, shared by 2 bands, 0.28 eV higher)."]}, "run_times": {"this_property": ["r²SCAN+SOC single point with band energies, 4 runs (15 atoms, 3×3×3 k-mesh): from 9 s (bands at 10 k-points) to 23 s (bands at 59 k-points) on 16 vCPUs, summing to 57 s.", "r²SCAN+SOC single point with band energies (15 atoms, 3×3×3 k-mesh, bands at 3 k-points): 12 s on 4 vCPUs (Intel Xeon).", "Gaussian-process model of a hybrid's correction to the bands, 3 runs: 1 s each on 4 vCPUs (Intel Xeon), summing to 3 s.", "HSE06+SOC single point with band energies, 2 runs (15 atoms, 16 k-points, light settings): 74 s (bands at 12 k-points) and 2.3 min (bands at 18 k-points) on 16 vCPUs.", "BoltzTraP2, band interpolation and Boltzmann transport (15 atoms, 15 bands, 77 irreducible k-points): 4 s on 4 vCPUs (Intel Xeon).", "BoltzTraP2, band interpolation and search for valleys (15 atoms, 15 bands, 77 irreducible k-points): 2 s on 4 vCPUs (Intel Xeon).", "Together these used 73 vCPU-minutes."]}}